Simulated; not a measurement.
{"formula": "La4FeRu3As4O4", "space_group": "P-42m", "property": "relaxed structure and formation energy", "method": {"name": "r²SCAN", "program": "dft", "known_error": "On magnetic metals in our tests, it missed measured formation enthalpies by 0.08 eV per atom and volumes by 2% on average. Its competing phases and elements may have used any of our builds. Put on one zero, their energies agreed within 0.13 meV per atom in nine of ten, but about one magnetic run in fifty ended in another state."}, "notes": ["The hull is built from a list of measured and predicted phases of these elements, in the same method. Most of those were relaxed by a learned potential and then loosely by DFT, which in a few left the potential's cell as it was.", "In our tests the cohesive energies of 22 transition metals missed by 0.4 eV per atom on average, and a compound carries its elements' errors in proportion.", "The states at the Fermi level are averaged over about 0.1 eV.", "A label such as Ru1 counts that element's sites, in the structure's order.", "The relaxed crystal is itself among the listed phases, one from the Materials Project.", "r²SCAN can give a metal moments that are too large, or that the real one lacks, and can choose the wrong order."], "caution": "Some of these results are doubtful; see the notes after them.", "values": {"formation_energy_eV_per_atom": -2.045, "energy_above_hull_meV_per_atom": 29, "cohesive_energy_eV_per_atom": 5.93, "band_gap_eV": 0.0, "states_at_fermi_level_per_eV_per_atom": 0.16, "unenhanced_sommerfeld_coefficient_mJ_per_K2_per_mol_of_atoms": 0.38, "density_g_per_cm3": 7.31, "volume_Å3_per_atom": 18.16, "magnetic_order": "ferromagnetic", "kind_of_order_is_decided_in_this_method": false, "net_moment_μB_per_formula_unit": 1.28, "dimensions_of_bonding": 3, "is_polar": false, "nearest_neighbours_Å": {"La–O": 2.38, "Ru–As": 2.41, "Fe–As": 2.44}, "neighbours": {"La": "4 O at 2.38 Å and 4 As (2 at 3.41 and 2 at 3.43 Å) [LaO₄As₄ square antiprism]", "Fe": "4 As at 2.44 Å and 4 Ru at 2.89 Å [FeAs₄ tetrahedron, angles 107 to 115°]", "Ru1": "4 As at 2.41 Å and 4 Ru at 2.89 Å [RuAs₄ tetrahedron, angles 107 to 114°]", "Ru2": "4 As at 2.43 Å, 2 Fe at 2.89 Å and 2 Ru at 2.89 Å [RuAs₄ tetrahedron, angles 106 to 115°]", "As": "3 Ru (1 at 2.41 and 2 at 2.43 Å), 1 Fe at 2.44 Å and 4 La (2 at 3.41 and 2 at 3.43 Å)", "O1, O2 and O3": "4 La at 2.38 Å"}, "shortest_distances_of_other_pairs_Å": {"La–Ru": 3.74, "La–Fe": 3.74, "La–La": 3.77}, "lowest_mixture_of_other_formulas": [{"formula": "LaRuAsO", "space_group": "P4/nmm", "share_of_atoms": 0.75, "formation_energy_eV_per_atom": -2.095}, {"formula": "LaFeAsO", "space_group": "P4/nmm", "share_of_atoms": 0.25, "formation_energy_eV_per_atom": -2.01}], "energy_above_that_mixture_meV_per_atom": 29}, "structure": {"cell": {"a": 5.779, "c": 8.699}, "sites": [["La", "4n", 0.2504, 0.2504, 0.3602], ["Fe", "1a", 0, 0, 0], ["Ru", "1d", 0.5, 0.5, 0], ["Ru", "2e", 0.5, 0, 0], ["As", "4n", 0.252, 0.252, 0.8494], ["O", "1b", 0.5, 0.5, 0.5], ["O", "1c", 0, 0, 0.5], ["O", "2f", 0.5, 0, 0.5]], "relaxed_in": "r²SCAN", "before_relaxation": {"source": "a calculated one from the Materials Project", "space_group": "P-42m", "cell": {"a": 5.821, "c": 8.785}, "sites": [["La", "4n", 0.2508, 0.2508, 0.3626], ["Fe", "1a", 0, 0, 0], ["Ru", "1d", 0.5, 0.5, 0], ["Ru", "2e", 0.5, 0, 0], ["As", "4n", 0.2614, 0.2614, 0.8416], ["O", "1b", 0.5, 0.5, 0.5], ["O", "1c", 0, 0, 0.5], ["O", "2f", 0.5, 0, 0.5]]}}, "notes_on_the_results": {"notes": ["DFT reaches this structure both by itself and after a learned potential has taken the relaxation's first steps. No distortion of lower symmetry was looked for, except any that an order of spins or orbitals brings, so the crystal may be unstable against one.", "Another state ties with parallel spins, which are shown by convention.", "Through its 4 As and 4 O, La shares faces with 4 La, edges with 4 La, 1 Fe and 3 Ru, and corners with 4 La, 2 Fe and 6 Ru. Through its 4 As, Fe shares edges with 4 La and 4 Ru, and corners with 8 La and 4 Ru. Through its 4 As, Ru1 shares edges with 4 La and 4 Ru, and corners with 8 La and 4 Fe. Through its 4 As, Ru2 shares edges with 4 La, 2 Fe and 2 Ru, and corners with 8 La and 4 Ru (Ru–As–Ru 115°).", "The formation energy is relative to double hcp La, ferromagnetic bcc Fe, hcp Ru, black As (not its usual form) and O₂ molecules.", "Another structure of this formula, one from the Materials Project in space group P-4m2, lies 8 meV per atom below the crystal. That structure has a formation energy of −2.052 eV per atom and 18.1 Å³ per atom, and is listed with 16 atoms in its primitive cell. On its own mesh of k-points, that structure's gap is zero in r²SCAN (a full calculation may find another magnetic order, and a gap that differs by about 1 eV).", "The magnetic order is undecided, since the lowest states are too close to rank with confidence."]}, "run_times": {"relaxation_and_ground_state": ["r²SCAN single point (16 atoms, 36 k-points, spin-polarised): 1.9 min on 4 vCPUs (Intel Xeon Platinum 8375C).", "r²SCAN relaxation (16 atoms, 150 k-points, spin-polarised, 7 steps): 7 s on one H100 GPU.", "r²SCAN relaxation, 2 runs (16 atoms): 65 s (75 k-points, spin-polarised, 5 steps) and 67 s (150 k-points, 6 steps) on 4 vCPUs (Intel Xeon 6975P-C).", "r²SCAN single point, 15 runs: from 21 s (16 atoms, 36 k-points, spin-polarised) to 5.9 min (32 atoms, 96 k-points, spin-polarised, light settings) on 4 vCPUs, summing to 28 min.", "r²SCAN single point (32 atoms, 96 k-points, spin-polarised, light settings): 31 s on 16 vCPUs (AMD EPYC).", "r²SCAN single point (64 atoms, 72 k-points, spin-polarised): 6 s on one H100 GPU.", "r²SCAN single point with band energies (16 atoms, 288 k-points, bands at 97 k-points, spin-polarised): 4.5 min on 4 vCPUs (Intel Xeon 6975P-C).", "Together these used 2.6 vCPU-hours and 13 s of an H100."]}}